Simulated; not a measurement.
{"formula": "CaRhIr2B2", "space_group": "Cmmm", "property": "electric field gradients and quadrupole couplings", "method": {"name": "r²SCAN", "program": "dft", "known_error": "These runs use's own PAW data, which differ from the ground state's."}, "notes": ["The gradients are for atoms at rest. Vzz is the tensor's principal value of largest size. A coupling is the size of eQVzz/h, for the isotope's tabulated quadrupole moment Q (Stone, IAEA, INDC(NDS)-0833, 2021).", "Spin–orbit coupling is left out, which can move the gradients at and beside Ir. In our tests it moved some heavy elements' by next to nothing, and Bi's in Bi₂Se₃ by over half."], "caution": "Some of these results are doubtful; see the notes after them.", "structure": {"cell": {"a": 5.606, "b": 9.66, "c": 2.92}, "sites": [["Ca", "2a", 0, 0, 0], ["Rh", "2c", 0.5, 0, 0.5], ["Ir", "4f", 0.25, 0.25, 0.5], ["B", "4i", 0, 0.3325, 0]], "relaxed_in": "r²SCAN", "starting_structure": "a guess, made by putting other elements into another crystal's structure, and relaxing or resizing it with learned potentials"}, "values": {"sites": {"Ca": {"Vzz_1e21_V_per_m2": 5.02, "asymmetry": 0.19, "isotope": "43Ca", "quadrupole_coupling_size_MHz": 4.95, "highest_NQR_line_MHz": 1.06}, "Rh": {"Vzz_1e21_V_per_m2": -1.28, "asymmetry": 0.88}, "Ir": {"Vzz_1e21_V_per_m2": 7.93, "asymmetry": 0.89, "Vzz_axis": "at 88° to its shortest bond (to B)", "isotope": "191Ir", "quadrupole_coupling_size_MHz": 157, "highest_NQR_line_MHz": 88.0}, "B": {"Vzz_1e21_V_per_m2": -0.18, "asymmetry": 0.33, "isotope": "11B", "quadrupole_coupling_size_MHz": 0.178, "highest_NQR_line_MHz": 0.091}}}, "ground_state": {"method": "r²SCAN", "program": "dft", "energy_above_hull_meV_per_atom": 14, "magnetic_order": "none"}, "notes_on_the_results": {"notes": ["By Löwdin's projections in the DFT code, Ir's d orbitals hold 7.89 electrons, and dxy + dx²−y² − (dxz + dyz)/2 − dz² is −0.49, with z along the axis of Vzz. These counts move charge from anions to cations, so they compare only between sites with like neighbours, and to about 0.03 electron. A positive imbalance makes Vzz more positive, but uneven p orbitals, which aren't counted, often outweigh it.", "The gradient at Ir is less sure than the known error says.", "At Ca, Rh and B, a coarser mesh of k-points may change the gradient by up to a quarter, or by 0.04 × 10²¹ V/m² where it is small.", "Where the asymmetry is near 1, Vzz's sign and axis say little."]}, "run_times": {"this_property": ["r²SCAN single point with electric field gradients (6 atoms, 4,800 k-points): 98 s on 4 vCPUs (Intel Xeon).", "r²SCAN single point with electric field gradients on a coarser k-mesh as a check (6 atoms, 2,304 k-points): 26 s on 4 vCPUs (Intel Xeon).", "r²SCAN single point (6 atoms, 1,080 k-points): 20 s on 4 vCPUs (AMD EPYC).", "Together these used 9.6 vCPU-minutes."]}}